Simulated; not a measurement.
{"formula": "YPd2Zn2", "space_group": "I4/mmm", "property": "plasma frequency and Fermi velocity", "method": {"name": "r²SCAN", "program": "The DFT code and BoltzTraP2 26.3.1", "known_error": "In our tests on 28 metals, its plasma frequencies missed the measured ones by 13% in the median and were mostly too high, most of all in the magnets Fe and FeSn, at 1.7 and 2.6 times the measured."}, "notes": ["BoltzTraP2 interpolated the bands from 210 irreducible k-points. The sums over the Fermi surface are at 300 K, without spin–orbit coupling. The plasma frequency is Drude's, unscreened. All electrons are taken to have one mean free path λ, which isn't calculated. Correlations that make electrons heavier are left out."], "values": {"plasma_frequency_eV": 5.69, "rms_fermi_velocity_1e5_m_per_s": 7.18, "resistivity_times_mean_free_path_1e-16_ohm_m2": 11.7, "lowest_plasma_frequency_eV": 5.23, "highest_plasma_frequency_eV": 5.91, "resistivity_times_mean_free_path_along_best_axis_1e-16_ohm_m2": 10.8, "resistivity_times_mean_free_path_along_worst_axis_1e-16_ohm_m2": 14.0}, "structure": {"cell": {"a": 3.855, "c": 12.14}, "sites": [["Y", "2a", 0, 0, 0], ["Pd", "4e", 0, 0, 0.3895], ["Zn", "4d", 0, 0.5, 0.25]], "relaxed_in": "r²SCAN", "starting_structure": "a calculated one from the Alexandria database"}, "ground_state": {"method": "r²SCAN", "program": "dft", "energy_above_hull_meV_per_atom": 82, "magnetic_order": "none"}, "notes_on_the_results": {"notes": ["The plasma frequency is 5.91 eV in the ab plane and 5.23 along c, with a root mean square of 5.69. On their own k-mesh, these sums have 0.43 states per eV and atom at the Fermi level.", "The resistivity times λ is 10.8 × 10⁻¹⁶ Ω m² in the ab plane and 14.0 along c, with a harmonic mean of 11.7."]}, "run_times": {"this_property": ["r²SCAN single point with band energies, 3 runs (5 atoms, 512 k-points): from 13 s (bands at 87 k-points) to 28 s (bands at 320 k-points) on 4 vCPUs (Intel Xeon), summing to 56 s.", "BoltzTraP2, band interpolation and Boltzmann transport, 2 runs (5 atoms, 5 bands): 9 s (87 irreducible k-points) and 11 s (210 irreducible k-points) on 4 vCPUs (AMD EPYC).", "Together these used 5.1 vCPU-minutes."]}}